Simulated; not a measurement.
{"formula": "Tl6MgCl8", "space_group": "Fm-3m", "property": "relaxed structure and formation energy", "method": {"name": "r²SCAN+rVV10", "program": "our DFT code"}, "notes": ["A learned potential took the relaxation's first steps, and DFT finished it. No distortion of lower symmetry was looked for, except any that an order of spins or orbitals brings, so the crystal may be unstable against one.", "The values with spin–orbit coupling rest on a further run, with no atom moved. All the others leave it out. In our tests on six compounds, our DFT code and VASP differed by 0.01 eV per atom on average in the coupling's effect on the formation energy.", "The hull is built from a list of measured and predicted phases of these elements, in the same method. Most of those were relaxed by a learned potential and then loosely by DFT, which in a few left the potential's cell as it was.", "Without spin–orbit coupling, which lowers free atoms of Tl, Pb, Bi and Po, the cohesive energy is too high.", "A label such as Cl1 counts that element's sites, in the structure's order.", "The formation energy is relative to hcp Tl, hcp Mg and Cl₂ molecules.", "Without spin–orbit coupling, the gap in r²SCAN+rVV10 of a halide of Tl or Pb is typically about 10% too narrow.", "With spin–orbit coupling a gap in r²SCAN+rVV10 is usually too narrow, so it needn't be nearer the real one than the gap without."], "structure": {"cell": {"a": 12.543}, "sites": [["Tl", "24d", 0, 0.25, 0.25], ["Mg", "4a", 0, 0, 0], ["Cl", "8c", 0.25, 0.25, 0.25], ["Cl", "24e", 0.203, 0, 0]], "relaxed_in": "r²SCAN+rVV10", "before_relaxation": {"source": "a calculated one, made by putting other elements into a structure from the Materials Project or the Crystallography Open Database and relaxing it with the learned potential PET-OMat", "space_group": "Fm-3m", "cell": {"a": 12.816}, "sites": [["Tl", "24d", 0, 0.25, 0.25], ["Mg", "4a", 0, 0, 0], ["Cl", "8c", 0.25, 0.25, 0.25], ["Cl", "24e", 0.2014, 0, 0]]}}, "values": {"formation_energy_eV_per_atom": -1.369, "energy_above_hull_meV_per_atom": 58, "cohesive_energy_eV_per_atom": 3.13, "band_gap_eV": 2.85, "gap_is_direct": true, "least_direct_gap_eV": 2.85, "density_g_per_cm3": 5.16, "volume_Å3_per_atom": 32.89, "magnetic_order": "none", "formation_energy_with_spin_orbit_eV_per_atom": -1.297, "band_gap_with_spin_orbit_eV": 2.63, "least_direct_gap_with_spin_orbit_eV": 2.63, "dimensions_of_bonding": 3, "is_polar": false, "nearest_neighbours_Å": {"Mg–Cl": 2.55, "Tl–Cl": 3.14}, "neighbours": {"Tl": "6 Cl (2 at 3.14 and 4 at 3.19 Å) [TlCl₆ octahedron, angles 69 to 111°]", "Mg": "6 Cl at 2.55 Å [MgCl₆ octahedron]", "Cl1": "6 Tl at 3.14 Å", "Cl2": "1 Mg at 2.55 Å and 4 Tl at 3.19 Å"}, "lowest_mixture_of_other_formulas": [{"formula": "TlCl", "space_group": "Pm-3m", "share_of_atoms": 0.667, "formation_energy_eV_per_atom": -1.214, "structure_is_from": "the Materials Project"}, {"formula": "TlMgCl3", "space_group": "Pnma", "share_of_atoms": 0.333, "formation_energy_eV_per_atom": -1.85, "structure_is_from": "OQMD"}], "energy_above_that_mixture_meV_per_atom": 58}, "notes_on_the_results": {"notes": ["Through its 6 Cl, Tl shares edges with 8 Tl and 2 Mg, and corners with 6 Tl (Tl–Cl–Tl 159 to 180°). Through its 6 Cl, Mg shares edges with 12 Tl.", "Another structure of this formula, one from Alexandria in space group R-3, lies 30 meV per atom below the crystal. That structure has a formation energy of −1.399 eV per atom and 29.2 Å³ per atom, and is listed with 15 atoms in its primitive cell. On its own mesh of k-points, that structure's gap is 3.8 eV in r²SCAN+rVV10.", "No moments survive from a start with parallel spins.", "The band gap is direct, at Γ."], "on_the_method": {"known_error": "On compounds with a large volume per atom in our tests, it missed measured formation enthalpies by 0.06 eV per atom and volumes by 1.7% on average. Its competing phases and elements may have used any of our builds. Put on one zero, their energies agreed within 0.13 meV per atom in nine of ten, but about one magnetic run in fifty ended in another state."}}, "run_times": {"relaxation_and_ground_state": ["The learned potential PET-MAD, first guess at the structure, which DFT may not use (15 atoms): 11 s on 4 vCPUs (Intel Xeon).", "Our DFT code, r²SCAN+rVV10 single point, 2 runs (15 atoms): 8 s (16 k-points) and 20 s (3×3×3 k-mesh, spin-polarised) on 4 vCPUs (Intel Xeon).", "Our DFT code, r²SCAN+rVV10 relaxation (15 atoms, 3×3×3 k-mesh, 5 steps): 14 s on 4 vCPUs (Intel Xeon).", "Our DFT code, r²SCAN+rVV10 relaxation (15 atoms, 5×5×5 k-mesh, 2 steps): 10 s on 16 vCPUs (Intel Xeon).", "Our DFT code, r²SCAN+rVV10 single point with band energies (15 atoms, 3×3×3 k-mesh, bands at 22 k-points): 9 s on 16 vCPUs (Intel Xeon).", "Our DFT code, r²SCAN+rVV10 single point with band energies (15 atoms, 3×3×3 k-mesh, bands at 2 k-points): 12 s on 4 vCPUs (Intel Xeon).", "Our DFT code, r²SCAN+rVV10+SOC single point with band energies, 2 runs (15 atoms, 16 k-points): 11 s (with a search for the band edges over many further k-points) and 13 s (bands at 7 k-points) on 16 vCPUs (Intel Xeon).", "Together these used 16 vCPU-minutes."]}}